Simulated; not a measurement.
{"property": "hyperfine couplings of a paramagnetic defect, as ESR and ENDOR would see them", "host": "monoclinic HfO₂", "formula": "HfO2", "defect": "Sr on a site of Hf next to an interstitial Li", "symbol": "Sr_Hf–Li_i", "charge": 0, "spin_S": "1/2", "method": "Every coupling is calculated by DFT, and not measured, in the plane-wave PAW program VASP 6.6.1 (a patched build), with the tensors as in Szász, Hornos, Marsman and Gali (Phys. Rev. B 88, 075202). Each is under its method's name: the screened hybrid HSE06; DD-PBE0, an unscreened hybrid with a share of 1/ε∞ = 0.22 of exact exchange (with ε∞ from r²SCAN in our DFT code); the meta-GGA r²SCAN; or the GGA PBEsol. With less exact exchange a trapped carrier tends to spread further. The cell has 144 sites, on r²SCAN's lattice from our DFT code, with the Γ point alone, a cutoff of 435 eV and the PAW files Hf_sv, Li_sv_GW, O and Sr_sv_GW. The starting structure and the spin came from an earlier search over sites, shapes and spins, in r²SCAN and HSE06 in our DFT code. HSE06 relaxed it at that spin, aiming at forces under 0.05 eV/Å. Each method was then made self-consistent at that one structure and spin, from HSE06's orbitals. The contact term includes VASP's perturbative term for the core's polarisation at O, which VASP finds with a GGA's potential in every method. It leaves out the frozen core's polarisation at Hf and Sr. No quadrupole coupling is given for Hf, as the field gradient there depends too much on the PAW file or on spin–orbit coupling. The calculation is scalar-relativistic, with no spin–orbit coupling, and so has no g shift and no orbital term. It has no vibrations either. Nuclear spins, moments and abundances are from EasySpin's table, after Stone (IAEA INDC(NDS)-0658 and 0650).", "lab_check": "For nuclei other than transition-metal guests' own, the method passed its check against 73 measured couplings of 45 centres: HSE06's median error in a coupling's size was 7%, with 65 within 30%. DD-PBE0's was 7%, r²SCAN's 10% and PBEsol's 19%. HSE06's median error in 16 measured quadrupole couplings' sizes was 8%, and 58 of 71 centres had the point group of their source's model. Signs weren't checked, and many of the measured values were read from abstracts or from others' tables. Another 8 measured centres have no finished calculation.", "known_error": "In tests in HSE06 on a few centres, the largest coupling of the atom with the most spin changed by up to 7% in a cell twice as large (5 centres, in SiC, AlN, Si₃N₄ and HfO₂), by up to 3% with a higher cutoff and finer grids (9 centres), and by under 1% when relaxed further (10). In the first two of those tests, weaker couplings changed by up to 11% and 6%. All of those were at the Γ point. For five more centres in smaller cells of InGaZnO₄, In₂O₃ and ZnO, three of them at a mean-value point, the higher cutoff and finer grids changed none by over 4%. In narrower gaps the spin reaches further, and the errors are larger: for Se⁺ in Si, in PBEsol, 512 sites on a mesh changed the nearest Si's coupling by about 20%, and a weaker one by over a factor of two. Each PAW file was tested on a few small radicals or free ions, against all-electron X2C in PySCF in the same functional, with the coupling's operator by our own code. Each isotope below has VASP's error in a for the worst test with s-like spin, and for the worst with pure p or d spin, whose a comes from polarisation alone, where there was such a test. Those errors are percentages of the all-electron HSE06 value, and a positive one lies on the side away from zero. With p or d spin, much of r²SCAN's and PBEsol's difference from HSE06 in a is this error in the core's treatment, so b and the atoms' spins compare the functionals more fairly. The field gradients weren't tested in that way. Quadrupole couplings of B, Zn, Ga, Ge and In may be somewhat off. Searching 61 defects again, with three times the random moves, found a lower state at 7 of their 183 stable charges (4%).", "definitions": "Couplings are for H = S·A·I, with the state's whole spin S, and include the sign of the isotope's magnetic moment. The isotropic part a is the contact term. The axial part b is half of the dipolar principal value of largest size, so an axial tensor has a + 2b along its axis and a − b across it. At g = 2, 28.0 MHz splits a line by 1 mT. Vzz is the electric field gradient's principal value of largest size, and η is |Vxx − Vyy|/|Vzz|. In the methods other than HSE06, b and Vzz are from the principal values whose axes lie nearest to HSE06's. An atom's spin is the net spin, in electrons, of all the space that is nearer to it than to any other atom, so a vacancy's is shared among its neighbours. The parts by angular momentum are those within its PAW sphere, which misses much of a diffuse orbital and can take in some of a neighbour's. Places are in Å from the defect's middle. They and the axes are in the Cartesian frame of the primitive cell below. A small v is a vacancy.", "notes": ["In the search this charge was never the lowest, at any Fermi level in the gap, so it would be seen only out of equilibrium, as after light or irradiation.", "The quadrupole coupling of Li may be somewhat too large. "], "structure_in_HSE06": {"in_words": "One Sr lies on a 7-fold site of Hf, with 7 O at 2.27 to 2.52 Å. One Li lies between the sites, with 4 O at 1.83 to 2.01 Å and 3 Hf at 2.57 to 2.76 Å. Those two atoms are 3.75 Å apart.", "atoms_as_element_x_y_z_spin": ["Sr -0.88 1.45 -0.80 0.01", "Li 0.88 -1.45 0.80 0.00", "O 0.24 -0.37 2.13 0.00", "O -0.25 -2.86 1.11 0.00", "O 2.50 -2.38 0.17 0.00", "O 1.19 0.24 -0.24 0.43", "O 0.20 3.30 -1.54 0.00", "O -1.80 -0.03 -2.34 0.00", "O -0.21 2.26 1.36 0.00", "O -2.24 -0.10 0.49 0.00", "O 0.14 -2.05 -1.49 0.01", "O -2.68 2.78 0.32 0.00", "O -2.22 2.72 -2.51 0.00", "O 2.07 -2.52 2.78 0.00", "Hf 1.96 -1.13 -1.51 -0.01", "Hf -1.57 -1.44 1.90 0.00", "Hf 1.43 -4.08 1.42 0.00", "O 3.15 0.16 0.54 0.54", "Hf 1.46 1.27 1.57 -0.01"]}, "spin_on_all_atoms_by_element": {"HSE06": {"Hf": -0.03, "Li": 0.0, "O": 1.02, "Sr": 0.01}, "DD-PBE0": {"Hf": -0.03, "Li": 0.0, "O": 1.02, "Sr": 0.01}, "r²SCAN": {"Hf": -0.03, "Li": 0.0, "O": 1.02, "Sr": 0.01}, "PBEsol": {"Hf": -0.02, "Li": 0.0, "O": 1.01, "Sr": 0.01}}, "isotopes": {"⁸⁷Sr": {"I": "9/2", "γ/2π_MHz/T": -1.851, "Q_barn": 0.305, "natural_abundance_percent": 7.0, "tests_on_radicals": {"with s-like spin": {"all_electron_a_in_HSE06_MHz": -405, "VASP's_error_percent": {"HSE06": -2, "r²SCAN": 24, "PBEsol": -1}}, "VASP's_error_in_b_in_HSE06_percent": 8}}, "⁷Li": {"I": "3/2", "γ/2π_MHz/T": 16.548, "Q_barn": -0.04, "natural_abundance_percent": 92.41, "tests_on_radicals": {"with s-like spin": {"all_electron_a_in_HSE06_MHz": 385, "VASP's_error_percent": {"HSE06": -5, "r²SCAN": -7, "PBEsol": -4}}}}, "¹⁷O": {"I": "5/2", "γ/2π_MHz/T": -5.774, "Q_barn": -0.0256, "natural_abundance_percent": 0.038, "tests_on_radicals": {"with s-like spin": {"all_electron_a_in_HSE06_MHz": -275, "VASP's_error_percent": {"HSE06": 3, "r²SCAN": 15, "PBEsol": 6}}, "with pure p spin": {"all_electron_a_in_HSE06_MHz": -58.8, "VASP's_error_percent": {"HSE06": 5, "r²SCAN": 69, "PBEsol": 19}}, "VASP's_error_in_b_in_HSE06_percent": 2}}, "¹⁷⁷Hf": {"I": "7/2", "γ/2π_MHz/T": 1.728, "Q_barn": 3.37, "natural_abundance_percent": 18.6, "tests_on_radicals": {"with pure d spin": "none", "with s-like spin": {"all_electron_a_in_HSE06_MHz": 511, "VASP's_error_percent": {"HSE06": 10, "r²SCAN": 10, "PBEsol": 12}}, "VASP's_error_in_b_in_HSE06_percent": -7}}}, "about_the_shells": "No symmetry was imposed on the runs. The approximate point group has those of the crystal's operations that keep the nearby atoms within 0.07 Å (0.2 Å in a flexible network, if its bonds match), and the main spins and their couplings within 15%, in HSE06 or on a mesh if one was run. Spins and tensors are averaged over it, since the supercell and its k-point often have less symmetry than the defect. Where they split like nuclei by more than that, the group found is too low. A shell is the nuclei of one element that lie about as far from the defect's middle and whose principal values match within about 5% of the largest, by symmetry or by chance. Its values are their mean, and its place, neighbours and axis are those of one of them. Only the defect's own atoms, those with the most spin and the most strongly coupled are given, and none that lies nearly as close to the defect's image in the next cell. The values are for one frozen structure, whose spin can be gathered on fewer atoms than ESR finds. A real centre that hops or tunnels between like distortions shows their average, and one on another of the host's sites may differ.", "approximate_point_group": "C1", "shells": [{"nucleus": "⁸⁷Sr", "count": 1, "role": "the defect's own", "place_Å": "-0.88 1.45 -0.80", "from_the_nearest_atom_with_the_most_spin_Å": 4.43, "neighbours": "7 O at 2.27 to 2.52 Å", "spin_on_each_atom": {"HSE06": 0.01, "DD-PBE0": 0.01, "r²SCAN": 0.01, "PBEsol": 0.011}, "spin_in_its_sphere_in_HSE06": {"s": 0.003, "p": 0.005, "d": 0.005, "f": 0.001}, "isotropic_a_MHz": {"HSE06": -9.07, "DD-PBE0": -9.16, "r²SCAN": -12.4, "PBEsol": -8.22}, "axial_b_MHz": {"HSE06": -2.88, "DD-PBE0": -2.92, "r²SCAN": -3.12, "PBEsol": -3.28}, "principal_values_in_HSE06_MHz": [-14.8, -6.19, -6.18], "axis_of_b_in_HSE06": "0.77 -0.60 0.20", "quadrupole_coupling_eQVzz/h_MHz": {"HSE06": 80.9, "DD-PBE0": 81.1, "r²SCAN": 82.2, "PBEsol": 79.1}, "η_in_HSE06": 0.85}, {"nucleus": "⁷Li", "count": 1, "role": "the defect's own", "place_Å": "0.88 -1.45 0.80", "from_the_nearest_atom_with_the_most_spin_Å": 2.79, "neighbours": "4 O at 1.83 to 2.01 Å and 3 Hf at 2.57 to 2.76 Å", "spin_on_each_atom": {"HSE06": -0.004, "DD-PBE0": -0.004, "r²SCAN": -0.004, "PBEsol": -0.003}, "spin_in_its_sphere_in_HSE06": {"p": -0.001}, "isotropic_a_MHz": {"HSE06": -1.86, "DD-PBE0": -1.8, "PBEsol": -1.52}, "axial_b_MHz": {"HSE06": 1.64, "DD-PBE0": 1.63, "r²SCAN": 1.58, "PBEsol": 1.49}, "principal_values_in_HSE06_MHz": [-4.11, -2.9, 1.41], "axis_of_b_in_HSE06": "0.37 0.83 -0.42", "quadrupole_coupling_eQVzz/h_MHz": {"HSE06": -0.25, "DD-PBE0": -0.25, "r²SCAN": -0.25, "PBEsol": -0.25}, "η_in_HSE06": 0.84}, {"nucleus": "¹⁷O", "count": 1, "role": "the one with the most spin in HSE06", "place_Å": "3.15 0.16 0.54", "neighbours": "1 O at 2.11 Å and 4 Hf at 2.17 to 2.70 Å", "spin_on_each_atom": {"HSE06": 0.541, "DD-PBE0": 0.536, "r²SCAN": 0.517, "PBEsol": 0.475}, "spin_in_its_sphere_in_HSE06": {"s": 0.013, "p": 0.462}, "isotropic_a_MHz": {"HSE06": -79.6, "DD-PBE0": -76.3, "r²SCAN": -105, "PBEsol": -57.0}, "core's_part_of_a_in_HSE06_MHz": 75.9, "axial_b_MHz": {"HSE06": -88.4, "DD-PBE0": -87.6, "r²SCAN": -84.8, "PBEsol": -75.5}, "principal_values_in_HSE06_MHz": [-256, 9.49, 8.05], "axis_of_b_in_HSE06": "0.88 0.14 0.45", "quadrupole_coupling_eQVzz/h_MHz": {"HSE06": -8.39, "DD-PBE0": -8.3, "r²SCAN": -7.82, "PBEsol": -6.84}, "η_in_HSE06": 0.14}, {"nucleus": "¹⁷O", "count": 1, "place_Å": "1.19 0.24 -0.24", "from_the_nearest_atom_with_the_most_spin_Å": 2.11, "neighbours": "1 Li at 2.01 Å, 2 Hf at 2.02 to 2.10 Å, 1 O at 2.11 Å and 1 Sr at 2.46 Å", "spin_on_each_atom": {"HSE06": 0.431, "DD-PBE0": 0.429, "r²SCAN": 0.418, "PBEsol": 0.399}, "spin_in_its_sphere_in_HSE06": {"s": 0.01, "p": 0.37}, "isotropic_a_MHz": {"HSE06": -58.7, "DD-PBE0": -55.7, "r²SCAN": -77.6, "PBEsol": -39.8}, "core's_part_of_a_in_HSE06_MHz": 61.3, "axial_b_MHz": {"HSE06": -71.6, "DD-PBE0": -71.2, "r²SCAN": -69.4, "PBEsol": -63.5}, "principal_values_in_HSE06_MHz": [-202, 13.7, 12.1], "axis_of_b_in_HSE06": "0.95 -0.04 0.30", "quadrupole_coupling_eQVzz/h_MHz": {"HSE06": -6.46, "DD-PBE0": -6.43, "r²SCAN": -6.07, "PBEsol": -5.56}, "η_in_HSE06": 0.26}, {"nucleus": "¹⁷⁷Hf", "count": 1, "place_Å": "1.46 1.27 1.57", "from_the_nearest_atom_with_the_most_spin_Å": 2.26, "neighbours": "7 O at 1.96 to 2.26 Å", "spin_on_each_atom": {"HSE06": -0.013, "DD-PBE0": -0.012, "r²SCAN": -0.011, "PBEsol": -0.009}, "spin_in_its_sphere_in_HSE06": {"s": -0.001, "p": -0.001, "d": -0.012}, "isotropic_a_MHz": {"HSE06": -19.6, "DD-PBE0": -18.8, "r²SCAN": -17.1, "PBEsol": -13.5}, "axial_b_MHz": {"HSE06": -0.88, "DD-PBE0": -0.85, "r²SCAN": -0.84, "PBEsol": -0.69}, "principal_values_in_HSE06_MHz": [-21.4, -19.0, -18.5], "axis_of_b_in_HSE06": "-0.41 0.72 0.57"}, {"nucleus": "¹⁷⁷Hf", "count": 1, "place_Å": "1.96 -1.13 -1.51", "from_the_nearest_atom_with_the_most_spin_Å": 2.7, "neighbours": "7 O at 2.02 to 2.70 Å and 1 Li at 2.57 Å", "spin_on_each_atom": {"HSE06": -0.013, "DD-PBE0": -0.013, "r²SCAN": -0.012, "PBEsol": -0.009}, "spin_in_its_sphere_in_HSE06": {"p": -0.001, "d": -0.012}, "isotropic_a_MHz": {"HSE06": -15.9, "DD-PBE0": -15.3, "r²SCAN": -14.0, "PBEsol": -11.1}, "axial_b_MHz": {"HSE06": -0.41, "DD-PBE0": -0.39, "r²SCAN": -0.3, "PBEsol": -0.2}, "principal_values_in_HSE06_MHz": [-16.7, -15.8, -15.2], "axis_of_b_in_HSE06": "0.50 0.43 0.75"}, {"nucleus": "¹⁷O", "count": 1, "place_Å": "5.36 -0.30 2.12", "from_the_nearest_atom_with_the_most_spin_Å": 2.77, "neighbours": "3 Hf at 2.03 to 2.13 Å", "spin_on_each_atom": {"HSE06": 0.018, "DD-PBE0": 0.018, "r²SCAN": 0.023, "PBEsol": 0.028}, "spin_in_its_sphere_in_HSE06": {"s": 0.001, "p": 0.015}, "isotropic_a_MHz": {"HSE06": -3.51, "DD-PBE0": -3.39, "r²SCAN": -4.72, "PBEsol": -2.27}, "core's_part_of_a_in_HSE06_MHz": 2.56, "axial_b_MHz": {"HSE06": -3.29, "DD-PBE0": -3.38, "r²SCAN": -4.13, "PBEsol": -4.71}, "principal_values_in_HSE06_MHz": [-10.1, -0.27, -0.16], "axis_of_b_in_HSE06": "0.72 -0.41 0.55", "quadrupole_coupling_eQVzz/h_MHz": {"HSE06": -0.72, "DD-PBE0": -0.69, "r²SCAN": -0.57, "PBEsol": -0.54}, "η_in_HSE06": 0.93}, {"nucleus": "¹⁷⁷Hf", "count": 1, "place_Å": "4.09 1.65 -0.78", "from_the_nearest_atom_with_the_most_spin_Å": 2.2, "neighbours": "7 O at 2.02 to 2.21 Å", "spin_on_each_atom": {"HSE06": -0.004, "DD-PBE0": -0.004, "r²SCAN": -0.004, "PBEsol": -0.003}, "spin_in_its_sphere_in_HSE06": {"d": -0.004}, "isotropic_a_MHz": {"HSE06": -9.04, "DD-PBE0": -8.83, "r²SCAN": -9.71, "PBEsol": -8.63}, "axial_b_MHz": {"HSE06": -0.36, "DD-PBE0": -0.34, "r²SCAN": -0.36, "PBEsol": -0.24}, "principal_values_in_HSE06_MHz": [-9.75, -8.71, -8.64], "axis_of_b_in_HSE06": "0.67 0.67 -0.32"}], "agreement_between_methods": {"about": "Each is against HSE06. The overlap is 1 − Σ|s − s′|/Σ(|s| + |s′|) over all atoms, and is 1 where their spins are the same. The counts and the mean are over the shells above that have a principal value of 5 MHz or more in HSE06, and the mean is of the changes' sizes, in the principal value whose axis lies nearest to that of HSE06's largest. DD-PBE0 has nearly HSE06's share of exact exchange in this host, so their agreement is little test.", "DD-PBE0": {"overlap_of_the_atoms'_spins": 0.99, "shells_with_the_same_sign_of_a": "7 of 7", "same_strongest_shell": true, "mean_change_in_the_largest_principal_value_percent": 2}, "r²SCAN": {"overlap_of_the_atoms'_spins": 0.96, "shells_with_the_same_sign_of_a": "7 of 7", "same_strongest_shell": true, "mean_change_in_the_largest_principal_value_percent": 14}, "PBEsol": {"overlap_of_the_atoms'_spins": 0.91, "shells_with_the_same_sign_of_a": "7 of 7", "same_strongest_shell": true, "mean_change_in_the_largest_principal_value_percent": 17}}, "host_crystal": {"space_group": "P2_1/c", "primitive_cell_Å": ["5.1136 0.0000 -0.0068", "0.0000 5.1816 0.0000", "-0.8647 0.0000 5.2237"], "supercell_matrix": [[-1, 2, -1], [1, 2, 1], [2, -1, -1]], "nearest_image_Å": 12.4}, "run_times": ["a rough start in PBEsol or PBEsol+U, an HSE06 relaxation, and the couplings in HSE06 and then in the three other methods, in VASP (145 atoms): 12,420 s on 16 vCPUs (AMD EPYC)."]}